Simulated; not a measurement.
{"formula": "Ag2HgGeSe2S2", "space_group": "C2", "property": "dielectric response", "method": {"name": "r²SCAN perturbation theory for the field, and r²SCAN+rVV10 finite displacements for the vibrations, at 0 K", "program": "dft"}, "notes": ["In our tests on crystals that have gaps under 1.5 eV and no Pb or Bi, the electronic permittivity was up to 40% off.", "The indices and the reflectance, at normal incidence, hold well below the gap and above the vibrations, and the polarisability is by Clausius and Mossotti's relation. A single permittivity is a mean over directions, and the single index and the reflectance follow from the mean electronic permittivity. The principal indices are listed lowest first, and the birefringence is their spread.", "Tensors have x along a and y in the plane of a and b, and a Born tensor is that of the atom at its site's listed position, with a row for each direction of the field.", "The listed frequencies are harmonic, at Γ and transverse, with each degenerate set given once. Stability away from Γ wasn't calculated.", "The static permittivity is for a cell that keeps its shape, so it leaves out any part from a piezoelectric strain.", "The values leave out spin–orbit coupling.", "The remaining notes are on the crystal's structure and ground state.", "r²SCAN+rVV10 puts Cu's and Ag's filled d levels too high, so such a compound's gap is typically 0.6 to 1.1 eV too narrow, and can close."], "caution": "Some of these results are doubtful; see the notes after them.", "structure": {"cell": {"a": 12.978, "b": 5.687, "c": 5.764, "beta": 115.45}, "sites": [["Ag", "4c", 0.2427, 0, 0.2915], ["Hg", "2a", 0, 0.3998, 0], ["Ge", "2b", 0, 0.9313, 0.5], ["Se", "4c", 0.1313, 0.1796, 0.829], ["S", "4c", 0.1072, 0.7241, 0.3598]], "relaxed_in": "r²SCAN+rVV10", "starting_structure": "a calculated one from the Open Quantum Materials Database"}, "values": {"static_permittivity": 15.0, "electronic_permittivity": 8.83, "ionic_permittivity": 6.18, "refractive_index": 2.97, "principal_refractive_indices": [2.91, 2.979, 3.024], "birefringence": 0.113, "reflectance_below_the_gap": 0.246, "electronic_polarisability_Å3_per_formula_unit": 33.1, "static_permittivity_tensor": [[11.4, 0, 0.1], [0, 17.6, 0], [0.1, 0, 16.0]], "electronic_permittivity_tensor": [[8.5, 0, 0.15], [0, 8.87, 0], [0.15, 0, 9.11]], "born_charges_e": [{"site": "Ag", "mean": 1.1, "tensor": [[1.1, -0.07, 0.14], [0.09, 1.03, -0.2], [-0.03, 0.04, 1.18]]}, {"site": "Hg", "mean": 2.74, "tensor": [[2.26, 0, -0.37], [0, 3.27, 0], [-0.55, 0, 2.69]]}, {"site": "Ge", "mean": 2.91, "tensor": [[2.74, 0, -0.62], [0, 2.95, 0], [0.01, 0, 3.02]]}, {"site": "Se", "mean": -1.77, "tensor": [[-1.55, 0.29, 0.01], [0.26, -1.7, -0.69], [-0.13, -0.77, -2.08]]}, {"site": "S", "mean": -2.15, "tensor": [[-2.05, 0.45, 0.35], [0.88, -2.45, -0.82], [0.42, -0.79, -1.96]]}], "infrared_active_frequencies_cm-1": [23, 26, 41, 41, 55, 62, 100, 108, 126, 151, 157, 166, 183, 224, 227, 241, 255, 257, 258, 350, 376], "permittivity_that_each_adds": [0.83, 0.35, 0.31, 1.03, 0.22, 0.01, 0.84, 0.29, 0.53, 0.04, 0.15, 0.01, 0.19, 0.11, 0.02, 0.06, 0.23, 0.42, 0.01, 0.27, 0.26], "other_optical_frequencies_cm-1": [], "highest_polar_longitudinal_frequency_cm-1": 394}, "ground_state": {"method": "r²SCAN+rVV10", "program": "dft", "energy_above_hull_meV_per_atom": 21, "magnetic_order": "none"}, "notes_on_the_results": {"notes": ["The least direct gap is only 0.51 eV in r²SCAN, whose gaps are usually too narrow, so the electronic permittivity and the figures that follow from it may be too large. In our tests r²SCAN's ε∞ was 7% above measurement in GaAs, but 29% in Cu₂O, whose band edge has d states.", "Of the 6.18 that the ions add to the mean permittivity, 1.03 comes from the vibration at 41 cm⁻¹ (kinetic energy 70% Ag, 12% S and 10% Hg), 0.84 from that at 100 cm⁻¹ (35% Se, 30% Ag, 17% Hg and 13% Ge) and 0.83 from that at 23 cm⁻¹ (46% Hg, 36% Ag and 15% Se). The polar vibrations' mean frequency, weighted by what each adds and taken over inverse squares, is 44 cm⁻¹.", "The lowest optical vibration's kinetic energy is 46% Hg, 36% Ag and 15% Se, and the highest one's 66% S and 33% Ge.", "The remaining notes are on the crystal's structure and ground state.", "The crystal's relaxation moved far from the starting structure."], "on_the_method": {"known_error": "In our tests against measurements, in r²SCAN, electronic permittivities over 5, in transition metals' compounds, were typically 16% too high (12 crystals), and static ones under 20 in those compounds were 13% off (10, mostly measured at room temperature)."}}, "run_times": {"this_property": ["r²SCAN+rVV10 finite-difference Γ-point phonons with their ground state (8 atoms, 200 k-points): 3.1 min on 16 vCPUs (AMD EPYC).", "r²SCAN DFPT permittivity and Born charges with their ground state (8 atoms, 200 k-points, further k-points of its own for the field's response): 72 s on 16 vCPUs (AMD EPYC).", "Together these used 69 vCPU-minutes."]}}